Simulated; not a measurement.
{"formula": "KNaThCl6", "space_group": "P-31c", "property": "relaxed structure and formation energy", "method": {"name": "r²SCAN+rVV10", "program": "our DFT code"}, "notes": ["A learned potential took the relaxation's first steps, and DFT finished it. No distortion of lower symmetry was looked for, except any that an order of spins or orbitals brings, so the crystal may be unstable against one.", "The values with spin–orbit coupling rest on a further run, with no atom moved. All the others leave it out. In our tests on ThN and ThTe, the coupling raised the formation energy by 0.01 eV per atom in our DFT code, but by 0.06 and 0.03 in VASP.", "The hull is built from a list of measured and predicted phases of these elements, in the same method. Most of those were relaxed by a learned potential and then loosely by DFT, which in a few left the potential's cell as it was.", "In our tests the cohesive energies of Th to Cm missed by up to 1 eV per atom.", "The formation energy is relative to bcc K, bcc Na, fcc Th and Cl₂ molecules.", "Our list of phases has no other structure of this formula, so none was compared.", "Thorium has no stable isotope, so this crystal is radioactive.", "The gap of a halide in r²SCAN+rVV10 is typically 25 to 35% too narrow, by our tests."], "structure": {"cell": {"a": 7.111, "c": 12.913}, "sites": [["K", "2b", 0, 0, 0], ["Na", "2c", "1/3", "2/3", 0.25], ["Th", "2d", "2/3", "1/3", 0.25], ["Cl", "12i", 0.0089, 0.3679, 0.6321]], "relaxed_in": "r²SCAN+rVV10", "before_relaxation": {"source": "a calculated one from the Alexandria database", "space_group": "P-31c", "cell": {"a": 7.262, "c": 13.579}, "sites": [["K", "2b", 0, 0, 0], ["Na", "2c", "1/3", "2/3", 0.25], ["Th", "2d", "2/3", "1/3", 0.25], ["Cl", "12i", 0.0165, 0.3706, 0.6377]]}}, "values": {"formation_energy_eV_per_atom": -2.411, "energy_above_hull_meV_per_atom": 47, "cohesive_energy_eV_per_atom": 4.22, "band_gap_eV": 5.35, "gap_is_direct": true, "least_direct_gap_eV": 5.35, "density_g_per_cm3": 2.98, "volume_Å3_per_atom": 31.42, "magnetic_order": "none", "formation_energy_with_spin_orbit_eV_per_atom": -2.411, "band_gap_with_spin_orbit_eV": 5.26, "least_direct_gap_with_spin_orbit_eV": 5.26, "dimensions_of_bonding": 3, "is_polar": false, "nearest_neighbours_Å": {"Th–Cl": 2.69, "Na–Cl": 2.78, "K–Cl": 3.1}, "neighbours": {"K": "6 Cl at 3.10 Å [KCl₆ octahedron]", "Na": "6 Cl at 2.78 Å [NaCl₆ octahedron, angles 81 to 94°]", "Th": "6 Cl at 2.69 Å [ThCl₆ octahedron, angles 84 to 94°]", "Cl": "1 Th at 2.69 Å, 1 Na at 2.78 Å and 1 K at 3.10 Å"}, "lowest_mixture_of_other_formulas": [{"formula": "KThCl5", "space_group": "C2/c", "share_of_atoms": 0.778, "formation_energy_eV_per_atom": -2.548, "structure_is_from": "our own calculations"}, {"formula": "NaCl", "space_group": "Fm-3m", "share_of_atoms": 0.222, "formation_energy_eV_per_atom": -2.147, "structure_is_from": "the Materials Project"}], "energy_above_that_mixture_meV_per_atom": 47}, "notes_on_the_results": {"notes": ["Through its 6 Cl, Na shares edges with 3 Th. Through its 6 Cl, Th shares edges with 3 Na. That count leaves out K.", "The relaxed crystal is itself among the listed phases, one from Alexandria.", "No moments survive from a start with parallel spins.", "The band gap is direct, at a point near k = (0.67, −0.33, 0.42). The conduction bands are as low at M, to within 0.01 eV. Here k is in the reciprocal axes of the conventional cell."], "on_the_method": {"known_error": "On compounds with a large volume per atom in our tests, it missed measured formation enthalpies by 0.06 eV per atom and volumes by 1.7% on average. Its competing phases and elements may have used any of our builds. Put on one zero, their energies agreed within 0.13 meV per atom in nine of ten, but about one magnetic run in fifty ended in another state."}}, "run_times": {"relaxation_and_ground_state": ["The learned potential PET-MAD, first guess at the structure, which DFT may not use (18 atoms): 11 s on 4 vCPUs (AMD EPYC).", "Our DFT code, r²SCAN+rVV10 single point, 2 runs (18 atoms): 5 s (75 k-points) and 12 s (32 k-points, spin-polarised) on 16 vCPUs.", "Our DFT code, r²SCAN+rVV10 single point (18 atoms, 12 k-points): 24 s on 4 vCPUs (Intel Xeon).", "Our DFT code, r²SCAN+rVV10 relaxation (18 atoms, 32 k-points, 5 steps): 12 s on 16 vCPUs (Intel Xeon).", "Our DFT code, r²SCAN+rVV10 single point with band energies, 2 runs (18 atoms, 32 k-points): 15 s (bands at 26 k-points) and 16 s (bands at 27 k-points) on 16 vCPUs (Intel Xeon).", "Our DFT code, r²SCAN+rVV10+SOC single point with band energies (18 atoms, 12 k-points, bands at 10 k-points): 16 s on 16 vCPUs (Intel Xeon).", "Together these used 23 vCPU-minutes."]}}